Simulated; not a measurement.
{"formula": "ZnTiO3", "space_group": "R3c", "property": "point defect", "of": {"defect": "Ti vacancy"}, "method": {"name": "HSE06 supercell at one k-point, with the atoms held where r²SCAN left them after a search in PBEsol, and corrected for its size", "program": "VASP 6.6.1, with our DFT code for the band gap and the permittivities, and pydefect 0.10.1 for the correction", "known_error": "This sort of defect wasn't checked systematically, but donors' levels deeper than 0.1 eV were 0.3 eV from measured ones on average, and anion vacancies' 0.5 eV."}, "notes": ["Charges from +4 to −4 were calculated, in a supercell of 80 atoms whose images lie 10.2 Å apart. There, at one mean-value k-point, away from Γ, VASP relaxed 70 defect structures with PBEsol, and then, with r²SCAN, the best at each charge that the defect held. A relaxation stops, often at its first step in the second functional, once it is predicted to gain under 4 meV more in the first or 8 meV in the second, and that gain is counted. One that runs out of steps may have up to 50 meV left. The size correction (after Kumagai and Oba) uses a static permittivity of 28 to 37 by axis.", "The remaining notes are on the crystal's structure and ground state.", "A real form can lie above another if it is made at high pressure or temperature. DFT can also misrank two forms, as r²SCAN puts rutile above anatase, and hcp Co above bcc.", "In a wide-gap oxide of Ti, V, Nb, Ta, Mo or W, the gap in r²SCAN is typically 0 to 15% below the measured edge of absorption, by our tests."], "caution": "Some of these results are doubtful; see the notes after them.", "structure": {"cell": {"a": 5.083, "c": 13.752}, "sites": [["Zn", "6a", 0, 0, 0], ["Ti", "6a", 0, 0, 0.2204], ["O", "18b", 0.0429, 0.3434, 0.2829]], "relaxed_in": "r²SCAN", "starting_structure": "a calculated one from the Materials Project"}, "values": {"stable_charges": null, "transition_levels": null}, "ground_state": {"method": "r²SCAN", "program": "our DFT code", "energy_above_hull_meV_per_atom": 35, "magnetic_order": "none"}, "notes_on_the_results": {"notes": ["VASP then ran HSE06 on ten of the defect's structures and on the perfect cell, with the atoms held. Those are the states that were stable in r²SCAN or might become so, and the hybrid hasn't tested any other charge. The valence-band top is the perfect cell's highest level, moved by r²SCAN's step from its k-point to the true top, and the gap of 4.6 eV is HSE06's by our DFT code.", "Its levels in HSE06 aren't settled, since not every run finished soundly.", "Counting from the valence-band top, the study from r²SCAN's energies, in the same gap, has (+4/+1) at 0.66 eV; (+1/−4) at 1.57 eV. Not all of that study's levels are settled.", "These further numbers aren't settled. By HSE06's own states, at +4, +3, +1, 0, −1, −2, −3 and −4, (+4/+1) lies 0.67 eV above the valence-band top, the metastable (−3/−4) lies 1.38 eV above the valence-band top, (+1/0) lies 1.61 eV above the valence-band top and (0/−4) lies 1.70 eV above the valence-band top.", "The remaining notes are on the crystal's structure and ground state.", "Another structure of this formula, one from the Materials Project in space group R-3, lies 26 meV per atom below the crystal."]}, "run_times": {"this_property": ["Our DFT code, r²SCAN single point (10 atoms, 108 k-points): 6 s on 4 vCPUs (Intel Xeon 6975P-C).", "Our DFT code, HSE06 single point with band energies (10 atoms, 4×4×4 k-mesh, bands at 2 k-points): 19 s on 16 vCPUs (AMD EPYC).", "Our DFT code, r²SCAN single point with band energies (10 atoms, 6×6×6 k-mesh, bands at 4 k-points): 11 s on 4 vCPUs (AMD EPYC).", "Our DFT code, r²SCAN DFPT Γ-point phonons, permittivity and Born charges with their ground state (10 atoms, 108 k-points, further k-points of its own for the field's response): 24 s on 4 vCPUs (AMD EPYC 9R45).", "pydefect, finite-size charge corrections, 79 runs: 2 to 12 s each on 4 vCPUs, summing to 3.3 min.", "Its runs, timed or not, include those on the perfect crystal, and the semilocal search for the defect's structures."]}}